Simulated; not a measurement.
{"formula": "SnS", "space_group": "P-1", "property": "band gap under pressure", "method": {"name": "r²SCAN+rVV10, from cells of slightly less and more volume with the shape and atoms relaxed, at 0 K", "program": "dft", "known_error": "In our tests of r²SCAN on nine mostly stiff crystals without moments, the gap's dE/d ln V was on average 1.0 eV from the measured one and its dE/dP 7 meV per GPa, though a soft crystal's error per GPa can be many times that."}, "notes": ["Its molecules, chains or layers are only weakly bound to one another, so the modulus, and any slope per GPa, is rough.", "The slopes leave out spin–orbit coupling, which can change them."], "caution": "The crystal's structure or ground state is in some doubt; see the notes after the results.", "values": {"gap_slope_with_pressure_meV_per_GPa": -316, "gap_slope_with_log_volume_eV": 6.26, "least_direct_gap_slope_with_log_volume_eV": 5.9, "hydrostatic_bulk_modulus_GPa": 19.8}, "measured": ["Measured on SnS (Pnma): bulk modulus 36.6 GPa (synchrotron powder XRD under pressure).", "Measured on SnS (alpha): bulk modulus 36.6 GPa."], "structure": {"cell": {"a": 5.819, "b": 5.918, "c": 6.058, "alpha": 77.24, "beta": 77.13, "gamma": 89.79}, "sites": [["Sn", "2i", 0.2207, 0.4695, 0.2477], ["Sn", "2i", 0.2765, 0.0718, 0.7425], ["S", "2i", 0.2009, 0.9203, 0.1925], ["S", "2i", 0.3005, 0.5074, 0.804]], "relaxed_in": "r²SCAN+rVV10", "starting_structure": "a calculated one from the Alexandria database"}, "ground_state": {"method": "r²SCAN+rVV10", "program": "dft", "energy_above_hull_meV_per_atom": 17, "band_gap_eV": 0.74, "band_gap_with_spin_orbit_eV": 0.72, "magnetic_order": "none"}, "notes_on_the_results": {"notes": ["With 2% less and more volume (steps of 0.02 in ln V), and the shape and atoms relaxed, the pressure changes by +0.41 and −0.38 GPa, which is a bulk modulus of 19.8 GPa. Each 1% of volume changes a by 0.27%, b by 0.42% and c by 0.24%, and the angles too.", "The r²SCAN+rVV10 gap changes by −129 meV when squeezed and by +122 meV when stretched, so dE/d ln V is 6.26 eV and dE/dP is −316.2 meV per GPa.", "The least direct gap changes by −119 meV when squeezed and by +117 meV when stretched, so its dE/d ln V is 5.90 eV and its dE/dP is −298.2 meV per GPa.", "The remaining notes are on the crystal's structure and ground state.", "The crystal lies 17 meV per atom above another structure of this formula, a measured one (COD 8104281) in space group Pnma.", "At its size, the gap in r²SCAN+rVV10 is typically 20 to 40% too narrow, by our tests, and can be under half the real one."]}, "run_times": {"this_property": ["r²SCAN+rVV10 relaxation in a fixed cell, 11 runs (8 atoms, 200 k-points): from 13 s (1 step) to 54 s (5 steps) on 16 vCPUs (Intel Xeon), summing to 4.5 min.", "r²SCAN+rVV10 single point with band energies, 3 runs (8 atoms, bands at 80 k-points): from 8 s (120 k-points) to 11 s (48 k-points) on 16 vCPUs (Intel Xeon), summing to 29 s.", "Together these used 79 vCPU-minutes."]}}